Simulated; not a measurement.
{"formula": "MgZrGe", "space_group": "Pnma", "property": "plasma frequency and Fermi velocity", "method": {"name": "r²SCAN", "program": "The DFT code and BoltzTraP2 26.3.1", "known_error": "In our tests on 28 metals, its plasma frequencies missed the measured ones by 13% in the median and were mostly too high, most of all in the magnets Fe and FeSn, at 1.7 and 2.6 times the measured."}, "notes": ["BoltzTraP2 interpolated the bands from 1050 irreducible k-points. The sums over the Fermi surface are at 300 K, without spin–orbit coupling. The plasma frequency is Drude's, unscreened. All electrons are taken to have one mean free path λ, which isn't calculated. Correlations that make electrons heavier are left out."], "values": {"plasma_frequency_eV": 2.58, "rms_fermi_velocity_1e5_m_per_s": 3.67, "resistivity_times_mean_free_path_1e-16_ohm_m2": 29.5, "lowest_plasma_frequency_eV": 2.28, "highest_plasma_frequency_eV": 2.76, "resistivity_times_mean_free_path_along_best_axis_1e-16_ohm_m2": 26.3, "resistivity_times_mean_free_path_along_worst_axis_1e-16_ohm_m2": 35.3}, "structure": {"cell": {"a": 6.899, "b": 3.934, "c": 8.377}, "sites": [["Mg", "4c", 0.1449, 0.25, 0.0599], ["Zr", "4c", 0.0324, 0.25, 0.6636], ["Ge", "4c", 0.2594, 0.25, 0.36]], "relaxed_in": "r²SCAN", "starting_structure": "a calculated one from the Alexandria database"}, "ground_state": {"method": "r²SCAN", "program": "dft", "energy_above_hull_meV_per_atom": 59, "magnetic_order": "none"}, "notes_on_the_results": {"notes": ["The plasma frequency is 2.76 eV along c, 2.66 along b and 2.28 along a, with a root mean square of 2.58. On their own k-mesh, these sums have 0.36 states per eV and atom at the Fermi level.", "The resistivity times λ is 26.3 × 10⁻¹⁶ Ω m² along c, 28.4 along b and 35.3 along a, with a harmonic mean of 29.5."]}, "run_times": {"this_property": ["r²SCAN single point with band energies, 7 runs (12 atoms, 200 k-points): from 13 s (bands at 69 k-points) to 35 s (bands at 1,050 k-points) on 16 vCPUs (Intel Xeon), summing to 3.0 min.", "BoltzTraP2, band interpolation and Boltzmann transport, 4 runs (12 atoms, 8 bands): from 3 s (69 irreducible k-points) to 7 s (1,050 irreducible k-points) on 4 vCPUs (Intel Xeon), summing to 17 s.", "Together these used 49 vCPU-minutes."]}}